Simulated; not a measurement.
{"material": "amorphous Ta₈₄Ba₁₆ oxide", "nominal_atomic_percent": {"Ba": 4.91, "O": 69.33, "Ta": 25.77}, "how_its_cells_were_made": "The learned potential PET-MAD-S 1.6 cooled 6 melts of about 101 atoms (starting temperature 4300 to 4500 K) at 94 to 99 K/ps, with its pressure corrected to DFT's, to 45% of their starting temperature, and then to 300 K in a few ps. VASP, in r²SCAN+rVV10 without spin, then relaxed each glass's atoms and volume at 0 K. Springs kept the hot anions from pairing. So fast a quench leaves more disorder than a real glass has, and the composition may really crystallise or unmix.", "cell": "Number 3 of 6. One cell's values scatter about the glass's.", "atoms_in_the_cell": {"Ba": 5, "O": 70, "Ta": 26}, "structure": {"method": "A learned potential's quench, last relaxed in r²SCAN+rVV10 by our DFT code.", "cubic_cell_side_angstrom": 11.21, "positions_angstrom": {"Ba": [[6.09, 7.96, 7.36], [6.02, 0.23, 10.32], [0.03, 7.82, 2.19], [0.4, 3.41, 0.73], [2.36, 9.9, 7.0]], "O": [[3.98, 8.74, 5.13], [7.54, 0.84, 1.03], [4.47, 5.95, 6.58], [8.91, 10.24, 2.2], [6.29, 3.95, 6.23], [6.08, 6.84, 4.94], [3.78, 3.59, 4.92], [10.29, 4.76, 6.55], [6.37, 9.25, 3.53], [2.18, 1.19, 0.8], [10.08, 1.14, 8.06], [3.11, 10.37, 10.45], [8.57, 2.6, 6.29], [8.22, 10.8, 4.91], [1.01, 3.35, 4.64], [3.3, 5.12, 9.66], [0.69, 7.82, 10.2], [10.39, 9.86, 7.13], [11.11, 3.46, 9.21], [5.08, 1.86, 8.44], [1.1, 5.67, 8.7], [1.71, 5.57, 6.04], [1.85, 6.06, 0.68], [6.59, 6.91, 2.19], [8.27, 5.5, 5.14], [8.22, 4.62, 1.75], [6.36, 4.69, 3.6], [4.57, 5.61, 0.96], [11.11, 7.11, 5.09], [4.03, 8.02, 2.13], [8.72, 3.94, 8.53], [10.23, 7.18, 7.79], [7.48, 5.86, 7.83], [1.2, 11.14, 9.1], [8.78, 7.54, 3.25], [3.16, 1.61, 3.44], [4.45, 11.17, 1.5], [4.01, 6.06, 3.71], [2.9, 3.66, 1.87], [6.24, 1.21, 5.35], [10.68, 9.9, 11.04], [1.42, 5.72, 3.24], [10.03, 5.14, 3.49], [10.03, 1.33, 4.34], [7.86, 2.55, 3.44], [3.74, 7.76, 10.84], [9.49, 2.15, 1.33], [2.94, 7.39, 8.29], [7.36, 0.1, 7.65], [5.65, 2.48, 1.95], [8.68, 9.02, 9.07], [3.27, 3.69, 7.52], [2.23, 2.45, 9.54], [8.68, 0.16, 10.12], [0.02, 0.13, 1.91], [5.69, 9.07, 0.33], [11.07, 1.18, 10.77], [9.59, 5.97, 9.88], [1.32, 1.88, 6.9], [10.48, 9.52, 4.34], [5.7, 4.31, 9.12], [7.42, 3.42, 10.9], [1.89, 9.59, 1.29], [1.44, 0.34, 4.73], [3.66, 1.01, 6.19], [4.9, 10.29, 7.61], [4.38, 2.41, 11.0], [8.31, 8.38, 5.71], [6.77, 6.52, 10.48], [9.26, 7.74, 0.49]], "Ta": [[9.46, 0.33, 0.69], [10.52, 5.09, 8.43], [3.94, 3.25, 9.36], [1.23, 10.97, 11.1], [5.65, 7.16, 0.62], [8.23, 9.33, 3.72], [5.15, 4.9, 5.02], [7.35, 4.85, 9.63], [5.34, 0.73, 6.96], [2.45, 2.17, 5.13], [3.05, 5.47, 2.1], [4.97, 7.93, 3.89], [11.12, 0.0, 3.79], [2.3, 6.8, 10.06], [7.53, 2.73, 1.51], [8.08, 4.45, 6.64], [9.94, 8.0, 10.1], [9.02, 10.85, 8.3], [8.08, 1.5, 4.9], [0.27, 5.16, 4.67], [3.86, 1.82, 1.67], [0.65, 1.73, 8.61], [10.06, 8.21, 6.23], [3.75, 9.54, 0.8], [8.0, 5.73, 3.23], [2.86, 5.53, 7.45]]}}, "density": {"method": "The volume that VASP's r²SCAN+rVV10 gave after the learned potential's quench.", "known_error": "It was 4% from the measured density (root mean square) in 45 oxide glasses and dense films.", "g_per_cm3": 7.68}, "thermal_conductivity": {"method": "Calculated by the harmonic theory of Allen and Feldman, in r²SCAN+rVV10 without spin, by our plane-wave PAW DFT code. That relaxed the cell's atoms again at its volume, to 0.003 eV/Å, and found its force constants by perturbation theory, at 500 eV and Γ. They were interpolated to 4×4×4 wavevectors, with the long-ranged forces of the Born charges. A mode's diffusivity sums its couplings to the others by the heat flux, and we gave that sum's delta function a Gaussian's standard deviation of 1 meV, which is four spacings of the lower half of the modes. The modes have Bose–Einstein statistics, and the structure is frozen at every temperature. Anharmonicity, the long free paths of sound waves, any electrons' heat and a film's interfaces are left out.", "known_error": "It usually reads low, and it failed its check on films. For about 55 bulk oxide glasses at room temperature, it gave a median 0.8 of the measured value, and 0.65 to 1.1 for eight in ten. About a quarter of those were measured as diffusivities, which we multiplied by our own heat capacities. For 19 oxide and nitride films the median was 0.8 too, but that range was 0.5 to 1.6, and it predicted the changes between one laboratory's films no better than assuming none. In–Zn and In–Ga–Zn oxides read 0.45 to 0.75, and no oxide of Hf or Zr could be checked. Other temperatures are nearly unchecked, and the cold values can be much lower still, as Si₃N₄'s was at 100 K.", "at_300_k_w_per_m_k": 0.71, "along_x_y_and_z_at_300_k_w_per_m_k": [0.766, 0.68, 0.683], "by_temperature_w_per_m_k": {"100 K": 0.379, "150 K": 0.508, "200 K": 0.598, "250 K": 0.663, "300 K": 0.71, "400 K": 0.77, "500 K": 0.805, "600 K": 0.827}}, "dielectric_response": {"method": "Perturbation theory in r²SCAN+rVV10 by our DFT code, on a shifted 2×2×2 mesh, with the ions' part from the harmonic modes at Γ. One soft mode can dominate that part in a cell.", "known_error": "These weren't themselves checked against measurements. In 356 oxide cells both constants were a median 2% above those of a method in VASP, whose static constant erred by about 25% against measured oxides. That one was 1.6 to 1.8 times too high for five of nine films with much La or Zr, and only 0.4 to 0.6 of the four highest measured constants, those of Nb₂O₅, SrTa₂O₆, LaLuO₃ and a bismuth borate.", "electronic_dielectric_constant": 4.34, "static_dielectric_constant": 23.5, "mean_born_charges_e": {"Ba": 2.88, "O": -2.52, "Ta": 6.22}}, "run_times": ["r²SCAN+rVV10 relaxation, perturbation theory with a field and Allen–Feldman sums in our DFT code (101 atoms): 604 s on 16 vCPUs (AMD EPYC)."]}